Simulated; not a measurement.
{"formula": "CsRb4I5", "space_group": "R-3m", "property": "relaxed structure and formation energy", "method": {"name": "r²SCAN+rVV10", "program": "our DFT code"}, "notes": ["A learned potential took the relaxation's first steps, and DFT finished it. No distortion of lower symmetry was looked for, except any that an order of spins or orbitals brings, so the crystal may be unstable against one.", "The values with spin–orbit coupling rest on a further run, with no atom moved. All the others leave it out. In our tests on six compounds, our DFT code and VASP differed by 0.01 eV per atom on average in the coupling's effect on the formation energy.", "The hull is built from a list of measured and predicted phases of these elements, in the same method. Most of those were relaxed by a learned potential and then loosely by DFT, which in a few left the potential's cell as it was.", "A label such as Rb1 counts that element's sites, in the structure's order.", "The formation energy is relative to bcc Cs, bcc Rb and solid I₂.", "Our list of phases has no other structure of this formula, so none was compared.", "The gap of a halide in r²SCAN+rVV10 is typically 25 to 35% too narrow, by our tests.", "With spin–orbit coupling a gap in r²SCAN+rVV10 is usually too narrow, so it needn't be nearer the real one than the gap without."], "structure": {"cell": {"a": 5.209, "c": 64.032}, "sites": [["Cs", "3a", 0, 0, 0], ["Rb", "6c", 0, 0, 0.1992], ["Rb", "6c", 0, 0, 0.4024], ["I", "3b", 0, 0, 0.5], ["I", "6c", 0, 0, 0.1016], ["I", "6c", 0, 0, 0.2968]], "relaxed_in": "r²SCAN+rVV10", "before_relaxation": {"source": "a calculated one from the Alexandria database", "space_group": "R-3m", "cell": {"a": 5.331, "c": 65.248}, "sites": [["Cs", "3a", 0, 0, 0], ["Rb", "6c", 0, 0, 0.1993], ["Rb", "6c", 0, 0, 0.4021], ["I", "3b", 0, 0, 0.5], ["I", "6c", 0, 0, 0.1015], ["I", "6c", 0, 0, 0.2971]]}}, "values": {"formation_energy_eV_per_atom": -1.72, "energy_above_hull_meV_per_atom": 9, "cohesive_energy_eV_per_atom": 2.86, "band_gap_eV": 4.41, "gap_is_direct": true, "least_direct_gap_eV": 4.41, "density_g_per_cm3": 3.67, "volume_Å3_per_atom": 50.15, "magnetic_order": "none", "formation_energy_with_spin_orbit_eV_per_atom": -1.706, "band_gap_with_spin_orbit_eV": 4.11, "least_direct_gap_with_spin_orbit_eV": 4.11, "dimensions_of_bonding": 3, "is_polar": false, "nearest_neighbours_Å": {"Rb–I": 3.66, "Cs–I": 3.81}, "neighbours": {"Cs": "6 I at 3.81 Å [CsI₆ octahedron, angles 86 to 94°]", "Rb1": "6 I at 3.66 Å [RbI₆ octahedron]", "Rb2": "6 I at 3.66 Å [RbI₆ octahedron]", "I1": "6 Rb at 3.66 Å", "I2": "6 Rb at 3.66 Å", "I3": "3 Rb at 3.66 Å and 3 Cs at 3.81 Å"}, "lowest_mixture_of_other_formulas": [{"formula": "RbI", "space_group": "Fm-3m", "share_of_atoms": 0.8, "formation_energy_eV_per_atom": -1.71, "structure_is_from": "the Materials Project"}, {"formula": "CsI", "space_group": "Pm-3m", "share_of_atoms": 0.2, "formation_energy_eV_per_atom": -1.802, "structure_is_from": "the Materials Project"}], "energy_above_that_mixture_meV_per_atom": 9}, "notes_on_the_results": {"notes": ["The relaxed crystal is itself among the listed phases, one from Alexandria.", "No moments survive from a start with parallel spins.", "The band gap is direct, at Γ."], "on_the_method": {"known_error": "On compounds with a large volume per atom in our tests, it missed measured formation enthalpies by 0.06 eV per atom and volumes by 1.7% on average. Its competing phases and elements may have used any of our builds. Put on one zero, their energies agreed within 0.13 meV per atom in nine of ten, but about one magnetic run in fifty ended in another state."}}, "run_times": {"relaxation_and_ground_state": ["The learned potential PET-MAD, first guess at the structure, which DFT may not use (10 atoms): 11 s on 4 vCPUs (AMD EPYC).", "Our DFT code, r²SCAN+rVV10 single point, 2 runs (10 atoms): 13 s (16 k-points) and 27 s (25 k-points, spin-polarised) on 4 vCPUs (Intel Xeon).", "Our DFT code, r²SCAN+rVV10 relaxation (10 atoms, 25 k-points, 5 steps): 24 s on 4 vCPUs (Intel Xeon).", "Our DFT code, r²SCAN+rVV10 relaxation (10 atoms, 100 k-points, 2 steps): 9 s on 16 vCPUs (Intel Xeon).", "Our DFT code, r²SCAN+rVV10 single point with band energies, 2 runs (10 atoms, 25 k-points): 13 s (bands at 3 k-points) and 22 s (bands at 20 k-points) on 4 vCPUs (Intel Xeon).", "Our DFT code, r²SCAN+rVV10+SOC single point with band energies, 2 runs (10 atoms, 16 k-points): 8 s (with a search for the band edges over many further k-points) and 12 s (bands at 7 k-points) on 16 vCPUs.", "Together these used 15 vCPU-minutes."]}}